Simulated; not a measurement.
{"formula": "Cs4RbKBi2", "space_group": "P-6m2", "property": "band gap", "method": {"name": "HSE06, without phonons or spin–orbit coupling, but for the values that name the coupling", "program": "dft", "known_error": "In our tests on 27 semiconductors to which it gave under 1 eV, HSE06 missed the measured gap by 0.2 eV on average."}, "notes": ["The change that spin–orbit coupling makes to the gap is from HSE06 made self-consistent with it.", "The gap with the coupling is the one to compare with measurement.", "In our tests on 16 gaps under 4 eV, HSE06 with the coupling was 0.2 eV narrower than measured on average, and it can be 1 eV narrower in an ionic crystal."], "caution": "Some of these results are doubtful; see the notes after them.", "structure": {"cell": {"a": 6.382, "c": 11.976}, "sites": [["Cs", "2g", 0, 0, 0.3342], ["Cs", "2h", "1/3", "2/3", 0.1656], ["Rb", "1e", "2/3", "1/3", 0], ["K", "1f", "2/3", "1/3", 0.5], ["Bi", "1a", 0, 0, 0], ["Bi", "1d", "1/3", "2/3", 0.5]], "relaxed_in": "r²SCAN+rVV10", "starting_structure": "a calculated one from the Open Quantum Materials Database"}, "values": {"band_gap_eV": 0.4, "gap_type": "indirect", "valence_top_at": "M", "conduction_bottom_at": "Γ", "least_direct_gap_eV": 0.6, "least_direct_gap_at": "Γ", "band_gap_with_spin_orbit_eV": 0.11, "gap_type_with_spin_orbit": "direct, or nearly so", "least_direct_gap_with_spin_orbit_eV": 0.11}, "ground_state": {"method": "r²SCAN+rVV10", "program": "dft", "energy_above_hull_meV_per_atom": 15, "band_gap_eV": 0.22, "band_gap_with_spin_orbit_eV": 0.0, "magnetic_order": "none"}, "notes_on_the_results": {"notes": ["In so narrow a gap the coupling may have inverted the bands, which this calculation doesn't check.", "The remaining notes are on the crystal's structure and ground state.", "Spin–orbit coupling takes the ground state's density of states at the Fermi level from 0.00 to 0.22 per eV per atom."]}, "run_times": {"this_property": ["HSE06 single point with band energies, 6 runs (8 atoms): from 18 s (18 k-points, bands at 2 k-points) to 55 s (32 k-points, bands at 3 k-points) on 16 vCPUs (Intel Xeon), summing to 3.8 min.", "HSE06+SOC single point with band energies, 3 runs (8 atoms, 32 k-points): from 2.5 min (bands at 1 k-point) to 5.6 min (bands at 3 k-points) on 32 vCPUs (Intel Xeon), summing to 13 min.", "Together these used 8.2 vCPU-hours."]}}